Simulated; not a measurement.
{"formula": "Ba2(C2HO4)2(C2O4)·2H2O", "space_group": "P2_1/c", "property": "spin–orbit splittings at the band edges", "method": {"name": "r²SCAN with spin–orbit coupling", "program": "dft", "known_error": "In our tests on 11 semiconductors with no atom heavier than tellurium, r²SCAN's split-off energies were typically 5% under the measured ones (in Carrier and Wei, arXiv:cond-mat/0403409), while its gaps are usually too narrow, and its spin splittings have had only one test against measurement (Sakano et al., arXiv:1205.3005)."}, "notes": ["The bands, and so the gap, were made self-consistent with spin–orbit coupling, with no atom moved.", "The crystal has an inversion, which with time reversal keeps every level twofold, so no band's spins are split.", "Coordinates of k are in the reciprocal axes of the conventional cell.", "The remaining notes are on the crystal's structure and ground state.", "The gap in r²SCAN+rVV10 is typically 20 to 30% too narrow, by our tests."], "values": {"r²SCAN_gap_without_the_coupling_eV": 3.25, "r²SCAN_gap_with_the_coupling_eV": 3.25, "valence_top_at": "zone-boundary point k = (0, 0, 0.5)", "conduction_bottom_at": "Γ", "valence_spin_splitting_meV": 0, "valence_spin_splitting_coefficient_α_eV_Å": 0, "conduction_spin_splitting_meV": 0, "conduction_spin_splitting_coefficient_α_eV_Å": 0}, "structure": {"cell": {"a": 5.659, "b": 18.056, "c": 8.054, "beta": 126.64}, "sites": [["Ba", "4e", 0.1573, 0.0855, 0.3844], ["H", "4e", 0.1304, 0.6025, 0.8373], ["H", "4e", 0.2289, 0.5663, 0.7068], ["H", "4e", 0.3104, 0.7466, 0.8363], ["C", "4e", 0.1075, 0.2336, 0.667], ["C", "4e", 0.3687, 0.2299, 0.1829], ["C", "4e", 0.4833, 0.5158, 0.5828], ["O", "4e", 0.0705, 0.166, 0.6324], ["O", "4e", 0.0425, 0.7232, 0.3066], ["O", "4e", 0.2592, 0.5548, 0.5162], ["O", "4e", 0.2478, 0.5626, 0.8373], ["O", "4e", 0.3208, 0.0001, 0.7312], ["O", "4e", 0.433, 0.165, 0.2292], ["O", "4e", 0.5066, 0.2233, 0.6438]], "relaxed_in": "r²SCAN+rVV10", "starting_structure": "a calculated one from the Materials Project"}, "ground_state": {"method": "r²SCAN+rVV10", "program": "dft", "energy_above_hull_meV_per_atom": 54, "magnetic_order": "none"}, "notes_on_the_results": {"notes": ["Without the coupling, neither edge is a threefold level that lies clear of the other bands, so no split-off energy is given."]}, "run_times": {"this_property": ["r²SCAN single point, 2 runs (56 atoms): 10 s (16 k-points) and 25 s (72 k-points) on 16 vCPUs (AMD EPYC).", "r²SCAN single point with band energies, 3 runs (56 atoms, 16 k-points): from 16 s (bands at 15 k-points) to 33 s (bands at 60 k-points) on 16 vCPUs (AMD EPYC), summing to 80 s.", "r²SCAN+SOC single point with band energies (56 atoms, 16 k-points, with a search for the band edges over many further k-points): 35 s on 16 vCPUs (AMD EPYC).", "Together these used 40 vCPU-minutes."]}}